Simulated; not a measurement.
{"formula": "KCrOsO6", "space_group": "P312", "property": "relaxed structure and formation energy", "method": {"name": "r²SCAN", "program": "dft", "known_error": "On oxides and halides in our tests, it missed measured formation enthalpies by 0.07 eV per atom and volumes by 1% on average. Its competing phases and elements may have used any of our builds. Put on one zero, their energies agreed within 0.13 meV per atom in nine of ten, but about one magnetic run in fifty ended in another state."}, "notes": ["A learned potential took the relaxation's first steps, and DFT finished it. No distortion of lower symmetry was looked for, except any that an order of spins or orbitals brings, so the crystal may be unstable against one.", "The values with spin–orbit coupling rest on a further run, with no atom moved and the spins started along c. All the others leave it out.", "The hull is built from a list of measured and predicted phases of these elements, in the same method. Most of those were relaxed by a learned potential and then loosely by DFT, which in a few left the potential's cell as it was.", "In our tests the cohesive energies of 22 transition metals missed by 0.4 eV per atom on average, and a compound carries its elements' errors in proportion.", "Our list of phases has no other structure of this formula, so none was compared.", "Its gap is called direct or indirect in the zone of the magnetic cell, which is twice as large as the crystal's primitive cell and folds its bands.", "r²SCAN can choose the wrong magnetic order, or give one to a crystal that really has none."], "caution": "Some of these results are doubtful; see the notes after them.", "structure": {"cell": {"a": 5.107, "c": 5.852}, "sites": [["K", "1a", 0, 0, 0], ["Cr", "1d", "1/3", "2/3", 0.5], ["Os", "1f", "2/3", "1/3", 0.5], ["O", "6l", 0.3933, 0.0083, 0.6778]], "relaxed_in": "r²SCAN", "before_relaxation": {"source": "a calculated one from the Alexandria database", "space_group": "P312", "cell": {"a": 5.221, "c": 5.947}, "sites": [["K", "1a", 0, 0, 0], ["Cr", "1d", "1/3", "2/3", 0.5], ["Os", "1f", "2/3", "1/3", 0.5], ["O", "6l", 0.3971, 0.0163, 0.6795]]}}, "values": {"formation_energy_eV_per_atom": -1.588, "energy_above_hull_meV_per_atom": 99, "cohesive_energy_eV_per_atom": 4.87, "band_gap_eV": 0.32, "gap_is_direct": false, "least_direct_gap_eV": 0.4, "density_g_per_cm3": 4.74, "volume_Å3_per_atom": 14.69, "magnetic_order": "antiferromagnetic", "kind_of_order_is_decided_in_this_method": false, "net_moment_μB_per_formula_unit": 0.0, "formation_energy_with_spin_orbit_eV_per_atom": -1.589, "band_gap_with_spin_orbit_eV": 0.24, "dimensions_of_bonding": 3, "is_polar": false, "nearest_neighbours_Å": {"Os–O": 1.86, "Cr–O": 1.92, "K–O": 2.74}, "neighbours": {"K": "6 O at 2.74 Å [KO₆ octahedron, angles 78 to 103°]", "Cr": "6 O at 1.92 Å [CrO₆ octahedron, angles 76 to 99°]", "Os": "6 O at 1.86 Å [OsO₆ octahedron, angles 79 to 99°]", "O": "1 Os at 1.86 Å, 1 Cr at 1.92 Å (Os–O–Cr 102°) and 1 K at 2.74 Å"}, "shortest_distances_of_other_pairs_Å": {"Cr–Os": 2.95}, "lowest_mixture_of_other_formulas": [{"formula": "K2CrO4", "space_group": "Pnma", "share_of_atoms": 0.333, "formation_energy_eV_per_atom": -2.149, "structure_is_from": "the Materials Project"}, {"formula": "Cr2OsO6", "space_group": "P4_2/mnm", "share_of_atoms": 0.286, "formation_energy_eV_per_atom": -1.879, "structure_is_from": "our own calculations"}, {"formula": "OsO4", "space_group": "C2/c", "share_of_atoms": 0.238, "formation_energy_eV_per_atom": -1.023, "structure_is_from": "the Materials Project"}, {"formula": "KOs2O6", "space_group": "P-1", "share_of_atoms": 0.143, "formation_energy_eV_per_atom": -1.335, "structure_is_from": "the Materials Project"}], "energy_above_that_mixture_meV_per_atom": 99}, "notes_on_the_results": {"notes": ["Through its 6 O, Cr shares edges with 3 Os. Through its 6 O, Os shares edges with 3 Cr. That count leaves out K.", "The formation energy is relative to bcc K, antiferromagnetic bcc Cr, hcp Os and O₂ molecules.", "The relaxed crystal is itself among the listed phases, one from Alexandria.", "The magnetic order is undecided, since the states that were compared may fill their orbitals differently.", "In its magnetic order, a distortion strains the crystal by up to 0.3% and shifts atoms by up to 0.01 Å, which is averaged out in the structure that is given.", "Spin–orbit coupling changes the gap by at most a third, and on average narrows the direct gaps by under a third of the least one, so the bands are taken not to be inverted by it.", "Without a U, the gap in r²SCAN of a compound with moments on an open d shell can be several times too narrow."]}, "run_times": {"relaxation_and_ground_state": ["The learned potential PET-OMat, first guess at the structure, which DFT may not use (9 atoms): 12 s on 4 vCPUs (AMD EPYC).", "r²SCAN single point, 13 runs: from 6 s (9 atoms, 150 k-points, light settings) to 15 s (9 atoms, 192 k-points, spin-polarised, light settings) on 4 vCPUs (AMD EPYC), summing to 2.3 min.", "r²SCAN single point, 9 runs (spin-polarised): from 5 s (18 atoms, 90 k-points, light settings) to 21 s (9 atoms, 900 k-points) on 16 vCPUs, summing to 85 s.", "r²SCAN relaxation, 4 runs: from 7 s (9 atoms, 448 k-points, 7 steps) to 16 s (9 atoms, 448 k-points, spin-polarised, 2 steps) on 16 vCPUs, summing to 43 s.", "r²SCAN single point with band energies, 4 runs (18 atoms, spin-polarised): from 12 s (45 k-points, bands at 13 k-points) to 31 s (144 k-points, bands at 158 k-points) on 16 vCPUs, summing to 85 s.", "r²SCAN+SOC single point with band energies, 2 runs (18 atoms, 45 k-points): 32 s (with a search for the band edges over many further k-points) and 34 s (bands at 13 k-points) on 16 vCPUs (Intel Xeon).", "Together these used 84 vCPU-minutes."]}}